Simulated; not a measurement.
{"formula": "C11H10N4", "space_group": "P-1", "property": "relaxed structure and formation energy", "method": {"name": "r²SCAN+rVV10", "program": "dft", "known_error": "On molecular and organic crystals with hydrogen in our tests, none with a Hubbard U, it put 14 formation energies 0.1 eV per atom below their measured enthalpies, and made volumes 5% too small, on average. Its competing phases and elements may have used any of our builds. Put on one zero, their energies agreed within 0.13 meV per atom in nine of ten, but about one magnetic run in fifty ended in another state."}, "notes": ["The hull is built from a list of measured and predicted phases of these elements, in the same method. Most of those were relaxed by a learned potential and then loosely by DFT, which in a few left the potential's cell as it was.", "The formation energy leaves out zero-point energy, which matters with so much hydrogen.", "The cohesive energy is relative to free atoms, and not to free molecules.", "An organic compound can lie far above the hull and still keep, since its bonds change only over high barriers.", "The groups are judged by their atoms' distances, and leave out bonds to metals.", "A label such as C1 counts that element's sites, in the structure's order.", "The formation energy is relative to graphite, H₂ molecules and N₂ molecules.", "Our list of phases has no other structure of this formula, so none was compared.", "In a crystal of molecules, the gap in r²SCAN+rVV10 was typically 35 to 45% narrower than by G₀W₀ in our tests."], "values": {"formation_energy_eV_per_atom": 0.023, "energy_above_hull_meV_per_atom": 221, "cohesive_energy_eV_per_atom": 5.07, "band_gap_eV": 3.01, "gap_is_direct": false, "least_direct_gap_eV": 3.08, "density_g_per_cm3": 1.47, "volume_Å3_per_atom": 8.95, "magnetic_order": "none", "covalent_groups_of_non_metals_per_formula_unit": {"C11H10N4": 1}, "dimensions_of_bonding": 0, "is_polar": false, "nearest_neighbours_Å": {"C–H": 1.08, "C–N": 1.32, "C–C": 1.38}, "neighbours": {"C1 and C11": "1 H at 1.08 Å and 2 N at 1.32 to 1.36 Å (N–C–N 110 to 115°)", "C2": "3 H at 1.09 Å and 1 N at 1.45 Å", "C3, C5, C7, C9 and C10": "1 H at 1.08 to 1.09 Å and 2 C at 1.38 to 1.43 Å (C–C–C 106 to 121°)", "C4": "1 N at 1.37 Å and 2 C at 1.39 and 1.42 Å", "C6": "2 N at 1.37 and 1.40 Å and 1 C at 1.38 Å", "C8": "3 C (1 at 1.40, 1 at 1.42 and 1 at 1.43 Å)", "H1, H2, H3, H4, H5, H6, H7, H8, H9 and H10": "1 C at 1.08 to 1.09 Å", "N1": "2 C at 1.32 and 1.36 Å (103° apart)", "N2": "2 C at 1.35 and 1.40 Å and 1 N at 1.36 Å", "N3": "3 C (2 at 1.37 and 1 at 1.45 Å)", "N4": "1 C at 1.32 Å and 1 N at 1.36 Å (C–N–N 102°)"}, "lowest_mixture_of_other_formulas": [{"formula": "NH3", "space_group": "P2_13", "share_of_atoms": 0.48, "formation_energy_eV_per_atom": -0.365, "structure_is_from": "the Materials Project"}, {"formula": "C", "share_of_atoms": 0.42}, {"formula": "C3H6N6", "space_group": "P2_1/c", "share_of_atoms": 0.1, "formation_energy_eV_per_atom": -0.23}], "energy_above_that_mixture_meV_per_atom": 221}, "structure": {"cell": {"a": 6.854, "b": 8.152, "c": 8.419, "alpha": 88.44, "beta": 72.32, "gamma": 86.86}, "sites": [["C", "2i", 0.1202, 0.4263, 0.2773], ["C", "2i", 0.2137, 0.9117, 0.3126], ["C", "2i", 0.2481, 0.091, 0.9765], ["C", "2i", 0.2561, 0.9223, 0.0055], ["C", "2i", 0.2517, 0.1435, 0.8181], ["C", "2i", 0.2569, 0.6743, 0.1178], ["C", "2i", 0.2676, 0.0314, 0.6903], ["C", "2i", 0.2745, 0.8061, 0.8781], ["C", "2i", 0.2769, 0.6472, 0.953], ["C", "2i", 0.281, 0.8635, 0.7181], ["C", "2i", 0.2984, 0.4201, 0.4403], ["H", "2i", 0.0137, 0.4038, 0.2094], ["H", "2i", 0.1115, 0.8382, 0.4096], ["H", "2i", 0.143, 0.0344, 0.3126], ["H", "2i", 0.2396, 0.1772, 0.0742], ["H", "2i", 0.2439, 0.2742, 0.7917], ["H", "2i", 0.2701, 0.0783, 0.5681], ["H", "2i", 0.2989, 0.5286, 0.8945], ["H", "2i", 0.2945, 0.7782, 0.6181], ["H", "2i", 0.3604, 0.9196, 0.3369], ["H", "2i", 0.3655, 0.3814, 0.5368], ["N", "2i", 0.1537, 0.337, 0.4003], ["N", "2i", 0.2401, 0.5567, 0.2445], ["N", "2i", 0.2438, 0.8385, 0.1516], ["N", "2i", 0.3566, 0.554, 0.3501]], "relaxed_in": "r²SCAN+rVV10", "before_relaxation": {"source": "a measured one from the Crystallography Open Database", "space_group": "P-1", "cell": {"a": 6.975, "b": 8.203, "c": 8.523, "alpha": 88.46, "beta": 73.95, "gamma": 87.82}, "sites": [["C", "2i", 0.1178, 0.4267, 0.2793], ["C", "2i", 0.2098, 0.9085, 0.313], ["C", "2i", 0.2474, 0.0871, 0.9802], ["C", "2i", 0.2543, 0.9189, 0.0091], ["C", "2i", 0.2564, 0.1395, 0.8225], ["C", "2i", 0.2561, 0.672, 0.1199], ["C", "2i", 0.2749, 0.0279, 0.6964], ["C", "2i", 0.2764, 0.8041, 0.8837], ["C", "2i", 0.2793, 0.6457, 0.9574], ["C", "2i", 0.2867, 0.8614, 0.7245], ["C", "2i", 0.2983, 0.4179, 0.4382], ["H", "2i", 0.0215, 0.4044, 0.2233], ["H", "2i", 0.1271, 0.838, 0.3976], ["H", "2i", 0.1427, 0.0158, 0.314], ["H", "2i", 0.237, 0.1625, 0.0651], ["H", "2i", 0.2499, 0.2531, 0.7991], ["H", "2i", 0.2794, 0.0676, 0.5897], ["H", "2i", 0.2943, 0.5435, 0.9047], ["H", "2i", 0.3015, 0.7871, 0.638], ["H", "2i", 0.3394, 0.921, 0.3345], ["H", "2i", 0.3543, 0.3816, 0.5232], ["N", "2i", 0.1502, 0.337, 0.4005], ["N", "2i", 0.2394, 0.5542, 0.2454], ["N", "2i", 0.2398, 0.8353, 0.1538], ["N", "2i", 0.3589, 0.5498, 0.349]]}}, "measured": ["Measured at 103 K: a = 6.975 Å, b = 8.203 Å, c = 8.523 Å, α = 88.46°, β = 73.95° and γ = 87.82° (Wu and Huang, Organic letters, 2012; COD 1508730). The relaxed volume is 4.4% smaller. In the measured cell, the relaxed fractional coordinates put every atom but H within 0.09 Å of its measured place, and every H within 0.23 Å. A measured place of H is often rough, above all where it was found with X-rays, which hardly see H and put it too near the atom that it is bonded to."], "notes_on_the_results": {"notes": ["DFT reaches this structure both by itself and after a learned potential has taken the relaxation's first steps. No distortion of lower symmetry was looked for, except any that an order of spins or orbitals brings, so the crystal may be unstable against one.", "The strongest bonds, judged by their lengths, form separate C₁₁H₁₀N₄ groups, and the shortest contact between those is H–H at 2.23 Å. Between atoms other than H it is C–C at 3.31 Å.", "No moments survive from a start with parallel spins.", "The band gap is indirect, from the zone-boundary point k = (0, 0.5, 0) to the zone-boundary point k = (0.5, 0.5, 0). The least direct gap lies at a point near k = (0.29, 0.4, −0.15). Here k is in the reciprocal axes of the conventional cell."]}, "run_times": {"relaxation_and_ground_state": ["The learned potential PET-MAD, first guess at the structure, which DFT may not use (50 atoms): 42 s on 4 vCPUs (AMD EPYC).", "r²SCAN+rVV10 single point, 2 runs (50 atoms, 24 k-points, spin-polarised): 11 s each on 16 vCPUs (AMD EPYC).", "r²SCAN+rVV10 relaxation, 5 runs (50 atoms): from 8 s (24 k-points, 2 steps) to 30 s (24 k-points, 14 steps) on 16 vCPUs (AMD EPYC), summing to 1.7 min.", "r²SCAN+rVV10 single point with band energies, 3 runs (50 atoms, 24 k-points): from 11 s (bands at 52 k-points) to 19 s (bands at 107 k-points) on 16 vCPUs (AMD EPYC), summing to 42 s.", "Together these used 48 vCPU-minutes."]}}